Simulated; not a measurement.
{"formula": "Ni2Rh3Ir", "space_group": "P4/mmm", "property": "band gap", "method": {"name": "HSE06, without phonons or spin–orbit coupling", "program": "dft", "known_error": "In our tests HSE06 closed several narrow gaps, of up to 0.3 eV, and an optical one of 0.75 eV. A zero can also be false where the real crystal has a lower symmetry."}, "notes": ["The remaining notes are on the crystal's structure and ground state.", "The magnetic orders were compared without spin–orbit coupling, which is strong on Rh, and can change which is lowest.", "r²SCAN can give a metal moments that are too large, or that the real one lacks, and can choose the wrong order."], "caution": "The crystal's structure or ground state is in some doubt; see the notes after the results.", "structure": {"cell": {"a": 2.669, "c": 10.897}, "sites": [["Ni", "2g", 0, 0, 0.1609], ["Rh", "1c", 0.5, 0.5, 0], ["Rh", "2h", 0.5, 0.5, 0.3262], ["Ir", "1b", 0, 0, 0.5]], "relaxed_in": "r²SCAN", "starting_structure": "a calculated one from the Alexandria database"}, "values": {"band_gap_eV": 0.0}, "ground_state": {"method": "r²SCAN", "program": "dft", "energy_above_hull_meV_per_atom": 41, "band_gap_eV": 0.0, "band_gap_with_spin_orbit_eV": 0.0, "magnetic_order": "antiferromagnetic", "kind_of_order_is_decided_in_this_method": false}, "notes_on_the_results": {"notes": ["HSE06's result is from a start with a U on the d or f orbitals (but none in the result), which ends 13 meV per atom below the usual start, with no atom moved.", "The remaining notes are on the crystal's structure and ground state.", "The magnetic order is undecided, since the lowest states are too close to rank with confidence."]}, "run_times": {"this_property": ["HSE06 single point with band energies, 2 runs (12 atoms, 98 k-points, bands at 10 k-points, spin-polarised): 51 to 57 s each on 16 vCPUs (AMD EPYC).", "HSE06 single point (12 atoms, 98 k-points, spin-polarised): 41 s on 16 vCPUs (AMD EPYC).", "Together these used 40 vCPU-minutes."]}}